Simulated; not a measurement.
{"formula": "ZrNCl", "space_group": "Pmmn", "property": "electric field gradients and quadrupole couplings", "method": {"name": "r²SCAN+rVV10", "program": "dft", "known_error": "In our tests on 74 crystals, 83 quadrupole couplings of various elements lay typically 10% from the measured ones, and within 25% four times in five, though small ones can be far off."}, "notes": ["The gradients are for atoms at rest. Vzz is the tensor's principal value of largest size. A coupling is the size of eQVzz/h, for the isotope's tabulated quadrupole moment Q (Stone, IAEA, INDC(NDS)-0833, 2021).", "The remaining notes are on the crystal's structure and ground state.", "The gap in r²SCAN+rVV10 is typically 20 to 30% too narrow, by our tests."], "structure": {"origin_choice": 2, "cell": {"a": 3.536, "b": 4.118, "c": 8.095}, "sites": [["Zr", "2a", 0.25, 0.25, 0.1108], ["N", "2b", 0.25, 0.75, 0.0387], ["Cl", "2b", 0.25, 0.75, 0.6518]], "relaxed_in": "r²SCAN+rVV10", "starting_structure": "a calculated one from the Materials Cloud three-dimensional crystals database, as copied in the data set Massive Atomic Diversity"}, "values": {"sites": {"Zr": {"Vzz_1e21_V_per_m2": 8.16, "asymmetry": 0.38, "isotope": "91Zr", "quadrupole_coupling_size_MHz": 34.7, "highest_NQR_line_MHz": 10.1}, "N": {"Vzz_1e21_V_per_m2": 0.55, "asymmetry": 0.3, "isotope": "14N", "quadrupole_coupling_size_MHz": 0.273, "highest_NQR_line_MHz": 0.225}, "Cl": {"Vzz_1e21_V_per_m2": -3.94, "asymmetry": 0.79, "Vzz_axis": "along b", "isotope": "35Cl", "quadrupole_coupling_size_MHz": 7.78, "highest_NQR_line_MHz": 4.28}}}, "ground_state": {"method": "r²SCAN+rVV10", "program": "dft", "energy_above_hull_meV_per_atom": 59, "magnetic_order": "none"}, "notes_on_the_results": {"notes": ["By Löwdin's projections, Cl's p orbital along the axis of Vzz holds 1.88 electrons, and the two across it 1.79 each on average. These counts move charge from anions to cations, so they compare only between sites with like neighbours, and to about 0.03 electron. In our tests an imbalance of under 0.2 electron followed the gradient poorly.", "The remaining notes are on the crystal's structure and ground state.", "The crystal lies 59 meV per atom above another structure of this formula, a measured one (COD 1521250) in space group R-3m."]}, "run_times": {"this_property": ["r²SCAN+rVV10 single point with electric field gradients (6 atoms, 336 k-points): 8 s on 4 vCPUs (AMD EPYC).", "r²SCAN+rVV10 single point (6 atoms, 336 k-points): 8 s on 4 vCPUs (AMD EPYC).", "Together these used 64 vCPU-seconds."]}}